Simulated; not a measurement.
{"formula": "VFeRuPt", "space_group": "Pmmm", "property": "magnetic ground state among collinear orders", "method": {"name": "r²SCAN", "program": "dft", "known_error": "On metals of V to Ni other than oxides and halides in our tests, it told rightly whether a magnet has a net moment or is an antiferromagnet in 82 of 96, made strong magnets' net moments 14% too large on average, and gave moments to 13 of 22 that have no magnetic order. Its competing phases and elements may have used any of our builds. Put on one zero, their energies agreed within 0.13 meV per atom in nine of ten, but about one magnetic run in fifty ended in another state."}, "notes": ["The moments are spins alone, and a site's is that within a sphere whose radius is about 0.4 of its atom's shortest bond.", "The values with spin–orbit coupling rest on a further run, with no atom moved and the spins started along c. All the others leave it out.", "Moments that are too large can reverse the polarisation's sign, as they do in iron.", "r²SCAN puts the magnetic metals Cr, Fe and Co too low in energy beside many of their compounds, so one that has been made can seem unstable, most of all where that element is among its competing phases.", "In our tests r²SCAN made most magnetic metals' net moments too large, a few by over half. A weak moment can be several times too large, and even a large one may not be real.", "The magnetic orders were compared without spin–orbit coupling, which is strong on Ru, and can change which is lowest."], "caution": "Some of these results are doubtful; see the notes after them.", "structure": {"cell": {"a": 3.599, "b": 3.819, "c": 3.977}, "sites": [["V", "1a", 0, 0, 0], ["Fe", "1g", 0, 0.5, 0.5], ["Ru", "1f", 0.5, 0.5, 0], ["Pt", "1d", 0.5, 0, 0.5]], "relaxed_in": "r²SCAN", "starting_structure": "a calculated one from the Alexandria database"}, "values": {"magnetic_order": "ferrimagnetic", "kind_of_order_is_decided_in_this_method": true, "net_moment_μB_per_formula_unit": 2.5, "magnetisation_T": 0.53, "site_moments_μB": {"V": -1.42, "Fe": 3.12, "Ru": 0.89, "Pt": 0.17}, "spin_polarisation_at_fermi_level_percent": -55, "with_spin_orbit": {"sizes_of_spin_moments_μB": {"V": 1.4, "Fe": 3.11, "Ru": 0.87, "Pt": 0.17}, "net_spin_moment_μB_per_formula_unit": 2.49}, "without_it_on_the_same_k_points": {"sizes_of_spin_moments_μB": {"V": 1.42, "Fe": 3.12, "Ru": 0.89, "Pt": 0.17}, "net_spin_moment_μB_per_formula_unit": 2.5}, "list_of_orders": [{"order": "the ground state's order (spins opposed in all of the Fe–V pairs at 2.76 Å, none of the V–V pairs at 3.60 Å, none of the Fe–Fe pairs at 3.60 Å, none at 3.82 Å and none at 3.98 Å)", "energy_meV_per_magnetic_atom": 0}, {"order": "spins opposed in all of the Fe–V pairs at 2.76 Å, all of the V–V pairs at 3.60 Å, all of the Fe–Fe pairs at 3.60 Å, none at 3.82 Å and none at 3.98 Å (0.8 μB on V)", "energy_meV_per_magnetic_atom": 76}, {"order": "spins opposed in none of the Fe–Fe pairs at 3.60 Å, all at 3.82 Å and all at 3.98 Å (no moment on V)", "energy_meV_per_magnetic_atom": 86}]}, "ground_state": {"method": "r²SCAN", "program": "dft", "energy_above_hull_meV_per_atom": 46}, "notes_on_the_results": {"notes": ["By their coarse meshes of k-points, the list's energies can be several meV off.", "The polarisation is averaged over about 0.1 eV, and is negative since it favours the minority spin.", "Spins are opposed in all of the Fe–V pairs at 2.76 Å and in none of the Fe–Fe pairs at 3.60 Å.", "This is the lowest state found from 12 collinear starts. The list's distances and energies, per V or Fe atom, are from rougher runs with fewer k-points, on the structure relaxed from parallel spins. Some spins of a parallel start turned over by themselves, so there is no relaxed parallel state to compare with. The list leaves out further states, from +127 up."]}}